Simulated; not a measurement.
{"formula": "BaNiPaSe4", "space_group": "P2_1/m", "property": "electric field gradients and quadrupole couplings", "method": {"name": "r²SCAN+rVV10", "program": "our DFT code", "known_error": "In our tests on 74 crystals, 83 quadrupole couplings of various elements lay typically 10% from the measured ones, and within 25% four times in five, though small ones can be far off."}, "notes": ["The gradients are for atoms at rest. Vzz is the tensor's principal value of largest size. A coupling is the size of eQVzz/h, for the isotope's tabulated quadrupole moment Q (Stone, IAEA, INDC(NDS)-0833, 2021). A site's number counts its element's sites in the structure's order.", "Spin–orbit coupling is left out, which can move the gradients at and beside Pa. In our tests it moved some heavy elements' by next to nothing, and Bi's in Bi₂Se₃ by over half.", "The gradient at Ni is less sure than the known error says. In our repeats of gradients over 0.3 × 10²¹ V/m² that passed our other checks, our DFT code's and VASP's sizes differed by over a quarter at 17 of 48 sites of Ni and 12 of 44 of Ir, against 4% of all others.", "The remaining notes are on the crystal's structure and ground state.", "Few compounds of Pa have been made, so a missing competing phase is likelier than usual.", "r²SCAN puts the filled 5f levels of protactinium too high and the empty ones too low, which can close a gap."], "caution": "Some of these results are doubtful; see the notes after them.", "structure": {"cell": {"a": 6.651, "b": 6.125, "c": 8.842, "beta": 108.06}, "sites": [["Ba", "2e", 0.2426, 0.25, 0.0552], ["Ni", "2e", 0.7586, 0.25, 0.6645], ["Pa", "2e", 0.2629, 0.25, 0.5596], ["Se", "2e", 0.5797, 0.25, 0.8568], ["Se", "2e", 0.5687, 0.25, 0.4021], ["Se", "4f", 0.0195, 0.511, 0.7149]], "relaxed_in": "r²SCAN+rVV10", "starting_structure": "a calculated one from the Alexandria database"}, "values": {"sites": {"Ba": {"Vzz_1e21_V_per_m2": 5.97, "asymmetry": 0.49, "Vzz_axis": "at 55° to its shortest bond (to Se)", "isotope": "137Ba", "quadrupole_coupling_size_MHz": 34.0, "highest_NQR_line_MHz": 17.7}, "Ni": {"Vzz_1e21_V_per_m2": -6.47, "asymmetry": 0.29, "isotope": "61Ni", "quadrupole_coupling_size_MHz": 25.3, "highest_NQR_line_MHz": 12.8}, "Pa": {"Vzz_1e21_V_per_m2": null}, "Se1": {"Vzz_1e21_V_per_m2": 7.5, "asymmetry": 0.02}, "Se2": {"Vzz_1e21_V_per_m2": -9.24, "asymmetry": 0.63}, "Se3": {"Vzz_1e21_V_per_m2": 16.9, "asymmetry": 0.26}}}, "ground_state": {"method": "r²SCAN+rVV10", "program": "our DFT code", "energy_above_hull_meV_per_atom": 48, "magnetic_order": "none"}, "notes_on_the_results": {"notes": ["In 10²¹ V/m², Vzz comes out as +35.1 (asymmetry 0.21) at Pa. That isn't given as a value, since the f shell may be partly filled, and this calculation can't be relied on for which of its orbitals are filled.", "At Ni, Se1, Se2 and Se3, a coarser mesh of k-points may change the gradient by up to a quarter, or by 0.04 × 10²¹ V/m² where it is small."]}, "run_times": {"this_property": ["Our DFT code, r²SCAN+rVV10 single point with electric field gradients, 2 runs (14 atoms): 37 s (270 k-points) and 71 s (560 k-points) on 16 vCPUs (Intel Xeon)."]}}